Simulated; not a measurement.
{"formula": "LiRuAs", "space_group": "P4/nmm", "property": "band gap", "method": {"name": "HSE06, without phonons or spin–orbit coupling", "program": "dft", "known_error": "In our tests HSE06 closed several narrow gaps, of up to 0.3 eV, and an optical one of 0.75 eV. A zero can also be false where the real crystal has a lower symmetry."}, "values": {"band_gap_eV": 0.0}, "structure": {"origin_choice": 2, "cell": {"a": 4.031, "c": 6.055}, "sites": [["Li", "2c", 0.25, 0.25, 0.3329], ["Ru", "2a", 0.75, 0.25, 0], ["As", "2c", 0.25, 0.25, 0.7742]], "relaxed_in": "r²SCAN", "starting_structure": "a calculated one, made by putting other elements into a structure from the Materials Project or the Crystallography Open Database and relaxing it with the learned potential PET-OMat"}, "ground_state": {"method": "r²SCAN", "program": "dft", "energy_above_hull_meV_per_atom": 0, "band_gap_eV": 0.0, "magnetic_order": "none"}, "run_times": {"this_property": ["HSE06 single point with band energies (6 atoms, 245 k-points, bands at 6 k-points): 27 s on 16 vCPUs (Intel Xeon)."]}}